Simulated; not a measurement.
{"formula": "URh2Ge2", "space_group": "I4/mmm", "property": "surface energy and work function", "of": {"face": "(0 0 1)", "termination": "half a plane of U, with Ge at 1.25 Å beneath it as cut"}, "method": {"name": "r²SCAN on a slab", "program": "dft", "known_error": "In our r²SCAN tests on four faces of Fe and Ni, work functions were 0.25 to 1.0 eV too low, and Fe's mean surface energy matched measurement; other magnets' are untested."}, "notes": ["The slab was started in the crystal's magnetic order, and no other was tried at the face.", "Its f electrons can settle in other orbitals than the crystal's, which isn't checked directly. In our tests that moved a metal's surface energy by about 0.1 J/m², and made an oxide's far too high.", "The surface stress is rough: in our test on one face of a metal, it went from 0.8 to 1.9 N/m with the mesh and the thickness.", "The moments are sizes, for each element's outermost atoms, however deep those lie. Each is within a sphere whose radius is about 0.4 of its atom's shortest bond, so a change in that bond at the face changes the value by that alone.", "The cut leaves half of one plane on each side, and a face that ends in a whole plane can have very different values.", "The cut breaks 23.2 U–Ge (3.19 Å), 23.2 U–Rh (3.30 Å) and 5.8 Ge–Ge (2.49 Å) bonds per nm², for the two new faces together.", "The slab is bare and stoichiometric. A learned potential (PET-OMat) chose its cut and starting positions, from which r²SCAN relaxed it. A reconstruction may have been missed, and no other thickness was tried.", "The values leave out spin–orbit coupling.", "The remaining notes are on the crystal's structure and ground state.", "A partly filled 5f shell has several states in r²SCAN, and a calculation can end in one that is up to 0.1 eV per atom above the lowest, with another gap and another ranking of the magnetic orders. In our tests, r²SCAN's volumes for metals with moments on uranium ran from 4% too small to 7% too large.", "DFT can miss strong correlation in the 5f bands of uranium, so the real states at the Fermi level may be quite different.", "r²SCAN can give a metal moments that are too large, or that the real one lacks, and can choose the wrong order."], "caution": "Some of these results are doubtful; see the notes after them.", "structure": {"cell": {"a": 4.153, "c": 10.256}, "sites": [["U", "2a", 0, 0, 0], ["Rh", "4d", 0, 0.5, 0.25], ["Ge", "4e", 0, 0, 0.3785]], "relaxed_in": "r²SCAN", "starting_structure": "a calculated one from the Materials Project", "slab": {"atoms": 40, "thickness_A": 10.3, "surface_cell": {"a": 8.31, "b": 8.31, "gamma": 89.9}}}, "values": {"surface_energy_J_per_m2": 1.31, "work_function_eV": 2.89, "tensile_surface_stress_averaged_over_directions_N_per_m": 1.4, "outer_atoms_move_out_from_slab_middle_A": {"U": -0.48}, "moment_within_spheres_of_topmost_atoms_μB": {"U": 2.5}, "their_moment_within_spheres_in_the_crystal_μB": {"U": 2.49}}, "ground_state": {"method": "r²SCAN", "program": "dft", "energy_above_hull_meV_per_atom": 0, "magnetic_order": "antiferromagnetic"}, "notes_on_the_results": {"notes": ["Those differ slightly, which adds to the error of any difference between the runs, and can by itself fail a check.", "Another cut of this face gives 1.36 J/m², as the mean of its two sides.", "The remaining notes are on the crystal's structure and ground state.", "The ground state's moments on uranium are the spins alone, without the orbital moments that spin–orbit coupling brings. The real moments on uranium, and their order, may be quite different, and in many such metals they vanish."]}, "run_times": {"this_property": ["The learned potential PET-OMat, first guess at the structure, which DFT may not use (10 atoms): 9 s on 4 vCPUs (Intel Xeon).", "The learned potential PET-OMat, screening and relaxations of candidate slabs, 3 runs (at most 96 atoms): from 44 s (1 face) to 3.9 min (12 faces) on 16 vCPUs (AMD EPYC), summing to 5.7 min.", "r²SCAN relaxation in a fixed cell, 3 runs (spin-polarised, cell with vacuum): from 4.3 min (30 atoms, 35 k-points, 7 steps) to 23 min (60 atoms, 20 k-points, 7 steps) on 16 vCPUs, summing to 36 min.", "r²SCAN single point, 6 runs (spin-polarised): from 2.1 min (40 atoms, 49 k-points, cell with vacuum) to 26 min (60 atoms, 35 k-points, cell with vacuum) on 16 vCPUs, summing to 45 min.", "r²SCAN relaxation in a fixed cell, 2 runs (spin-polarised, cell with vacuum): 13 min (20 atoms, 49 k-points, 4 steps) and 70 min (40 atoms, 25 k-points, 5 steps) on 16 vCPUs (Intel Xeon).", "r²SCAN single point, 4 runs (spin-polarised): from 3.6 min (20 atoms, 637 k-points) to 23 min (40 atoms, 49 k-points, cell with vacuum) on 16 vCPUs, summing to 40 min.", "Together these used 56 vCPU-hours.", "These runs were for 5 cuts of its faces together."]}}